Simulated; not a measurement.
{"formula": "Er5V2O12", "space_group": "P-1", "property": "magnetic ground state among collinear orders", "method": {"name": "r²SCAN+U (U = 1 eV on V)", "program": "our DFT code", "known_error": "On oxides and halides with a U in our tests, it told rightly whether a magnet has a net moment or is an antiferromagnet in 158 of 184, missed measured ordered moments by 0.3 μB on average, and gave an order to 10 of 11 that really have none. Its competing phases and elements may have used any of our builds. Put on one zero, their energies agreed within 0.13 meV per atom in nine of ten, but about one magnetic run in fifty ended in another state."}, "notes": ["The moments are spins alone, and a site's is that within a sphere whose radius is about 0.4 of its atom's shortest bond.", "Er is calculated as trivalent, with its 4f electrons held in the core, so their moment and levels are left out. Its PAW file is pslibrary's, regenerated with an added f projector that was set by agreement with VASP.", "A U can give moments to a compound with one d electron that really has none, as it does the metal SrVO₃, and VO₂, whose ions really pair."], "caution": "Some of these results are doubtful; see the notes after them.", "values": {"magnetic_order_without_4f_moments": "antiferromagnetic", "kind_of_order_is_decided_in_this_method": true, "net_moment_without_4f_moments_μB_per_formula_unit": 0.0, "site_moments_without_4f_moments_μB": {"V": [0.4, -0.4]}, "list_of_orders": [{"order": "spins opposed in none of the V–V pairs at 2.64 Å, none at 3.04 Å, none at 6.00 Å and all at 7.18 Å", "energy_meV_per_magnetic_atom": -1.1}, {"order": "spins opposed in none of the V–V pairs at 2.64 Å, none at 3.04 Å, all at 6.00 Å and all at 7.18 Å", "energy_meV_per_magnetic_atom": -1.1}, {"order": "the ground state's order (spins opposed in none of the V–V pairs at 2.64 Å, all at 3.04 Å, half at 6.00 Å and all at 7.18 Å)", "energy_meV_per_magnetic_atom": -0.9}, {"order": "parallel spins", "energy_meV_per_magnetic_atom": 0}, {"order": "spins opposed in all of the V–V pairs at 2.64 Å, all at 3.04 Å, none at 6.00 Å and all at 7.18 Å", "energy_meV_per_magnetic_atom": 154}]}, "structure": {"cell": {"a": 5.698, "b": 6.63, "c": 7.175, "alpha": 105.67, "beta": 90.2, "gamma": 115.29}, "sites": [["Er", "1a", 0, 0, 0], ["Er", "2i", 0.3071, 0.611, 0.1411], ["Er", "2i", 0.308, 0.6203, 0.6702], ["V", "2i", 0.2335, 0.0004, 0.4815], ["O", "2i", 0.0032, 0.0013, 0.6867], ["O", "2i", 0.0957, 0.6919, 0.923], ["O", "2i", 0.1005, 0.6818, 0.4228], ["O", "2i", 0.4043, 0.3062, 0.0753], ["O", "2i", 0.4181, 0.3193, 0.5811], ["O", "2i", 0.4895, 0.9998, 0.3164]], "relaxed_in": "r²SCAN+U (U = 1 eV on V)", "starting_structure": "a calculated one from the Alexandria database"}, "ground_state": {"method": "r²SCAN+U", "program": "our DFT code", "energy_above_hull_meV_per_atom": 7}, "notes_on_the_results": {"notes": ["By their coarse meshes of k-points, the list's energies can be several meV off.", "The crystal's relaxation began in space group C2/m with 19 atoms in the primitive cell, and didn't keep that symmetry.", "Spins are parallel out to 2.67 Å, and opposed in all of the V–V pairs at 3.05 Å. The spins form (1 0 −1) layers 2.2 Å apart, two up and two down.", "This is the lowest state found from 14 collinear starts. The list's distances and energies, per V, are from rougher runs with fewer k-points, on the structure to which parallel spins first relaxed. With the two compared states relaxed and with the full k-points, this state lies 4.8 meV per V below parallel spins. The order that is lowest in the list ends 9.8 meV per V above this one. It seems to lack the change of structure that this one has. So that difference may be no coupling of the spins, and the pattern of the opposed spins is in doubt. The list leaves out further states, from 0.0 up. In the list, the state at +154 is a metal.", "Parallel spins gain 6.1 meV per V by a distortion that changes the crystal's symmetry, to which an opposed order led, and the comparison allows for that."]}}